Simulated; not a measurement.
{"formula": "Pd2AgAs", "space_group": "P4/mmm", "property": "relaxed structure and formation energy", "method": {"name": "r²SCAN", "program": "dft", "known_error": "On compounds other than oxides and halides in our tests, it missed measured formation enthalpies by 0.06 eV per atom and volumes by 1.6% on average. Its competing phases and elements may have used any of our builds. Put on one zero, their energies agreed within 0.13 meV per atom in nine of ten, but about one magnetic run in fifty ended in another state."}, "notes": ["The hull is built from a list of measured and predicted phases of these elements, in the same method. Most of those were relaxed by a learned potential and then loosely by DFT, which in a few left the potential's cell as it was.", "In our tests the cohesive energies of 22 transition metals missed by 0.4 eV per atom on average, and a compound carries its elements' errors in proportion.", "The states at the Fermi level are averaged over about 0.1 eV.", "The formation energy is relative to fcc Pd (ferromagnetic in r²SCAN, unlike the real metal; the moments lower that metal by about 10 meV per Pd atom), fcc Ag and black As (not its usual form).", "Our list of phases has no other structure of this formula, so none was compared."], "structure": {"cell": {"a": 3.109, "c": 6.617}, "sites": [["Pd", "2g", 0, 0, 0.2743], ["Ag", "1c", 0.5, 0.5, 0], ["As", "1d", 0.5, 0.5, 0.5]], "relaxed_in": "r²SCAN", "before_relaxation": {"source": "a calculated one from the Alexandria database", "space_group": "P4/mmm", "cell": {"a": 3.161, "c": 6.589}, "sites": [["Pd", "2g", 0, 0, 0.2734], ["Ag", "1c", 0.5, 0.5, 0], ["As", "1d", 0.5, 0.5, 0.5]]}}, "values": {"formation_energy_eV_per_atom": -0.168, "energy_above_hull_meV_per_atom": 112, "cohesive_energy_eV_per_atom": 3.65, "band_gap_eV": 0.0, "states_at_fermi_level_per_eV_per_atom": 0.34, "unenhanced_sommerfeld_coefficient_mJ_per_K2_per_mol_of_atoms": 0.8, "density_g_per_cm3": 10.27, "volume_Å3_per_atom": 15.99, "magnetic_order": "none", "dimensions_of_bonding": 3, "is_polar": false, "nearest_neighbours_Å": {"Pd–As": 2.66, "Pd–Ag": 2.85}, "neighbours": {"Pd": "4 As at 2.66 Å, 4 Ag at 2.85 Å and 5 Pd (1 at 2.99 and 4 at 3.11 Å)", "Ag": "8 Pd at 2.85 Å and 4 Ag at 3.11 Å", "As": "8 Pd at 2.66 Å and 4 As at 3.11 Å"}, "lowest_mixture_of_other_formulas": [{"formula": "Pd7As3", "space_group": "R-3", "share_of_atoms": 0.682, "formation_energy_eV_per_atom": -0.376, "structure_is_by_analogy": true}, {"formula": "Ag", "share_of_atoms": 0.25}, {"formula": "PdAs2", "space_group": "Pa-3", "share_of_atoms": 0.068, "formation_energy_eV_per_atom": -0.345, "structure_is_from": "the Materials Project"}], "energy_above_that_mixture_meV_per_atom": 112}, "notes_on_the_results": {"notes": ["DFT reaches this structure both by itself and after a learned potential has taken the relaxation's first steps. No distortion of lower symmetry was looked for, except any that an order of spins or orbitals brings, so the crystal may be unstable against one.", "Through its 4 As, Pd shares a face with 1 Pd, edges with 8 Pd, and corners with 8 Pd (Pd–As–Pd 112 to 180°). That count leaves out Ag.", "No lower state came from starting with parallel spins."]}, "run_times": {"relaxation_and_ground_state": ["The learned potential PET-MAD, first guess at the structure, which DFT may not use (4 atoms): 17 s on 4 vCPUs (AMD EPYC).", "r²SCAN single point, 5 runs (4 atoms): from 8 s (128 k-points, spin-polarised) to 10 s (486 k-points, spin-polarised, light settings) on 4 vCPUs (Intel Xeon), summing to 44 s.", "r²SCAN relaxation, 3 runs (4 atoms): from 10 s (216 k-points, 5 steps) to 26 s (576 k-points, 6 steps) on 4 vCPUs (Intel Xeon), summing to 57 s.", "r²SCAN relaxation (4 atoms, 3,150 k-points, 6 steps): 16 s on 16 vCPUs (Intel Xeon).", "r²SCAN single point with band energies (4 atoms, 648 k-points, bands at 306 k-points): 23 s on 4 vCPUs (Intel Xeon).", "Together these used 14 vCPU-minutes."]}}